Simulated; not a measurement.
{"formula": "CoCl2", "space_group": "R-3m", "property": "the electronic and static permittivities, Born charges and optical vibrations at Γ", "method": {"name": "the dielectric response, starting from the crystal as relaxed in PBE", "program": "our DFT code", "run_in": "PBE", "as_run": ["Our DFT code calculated the response to a field and the vibrations at Γ by perturbation theory in PBE, for the relaxed crystal, in its magnetic order."], "by_quantity": ["birefringence: PBE, of the electrons alone, at long wavelengths; in size", "refractive index: PBE, of the electrons alone, at long wavelengths"], "in_general": "Perturbation theory gives the electronic permittivity and, except in most magnets, the Born charges. Where it can't take the ground state's functional, another stands in. Harmonic vibrations give the ions' part. Against measurements, r²SCAN's electronic permittivity was typically 5% off (HSE06's 2%), at worst 31% high or 66% low, and the top frequency 3%. Across 120 crystals, r²SCAN's static permittivity was typically 4% off below 20, and 21% above. Our DFT code gives the electrons' response and force constants. A repeat uses VASP. Our own scripts take slopes where runs give only forces or Berry phases, impose symmetry and sum rules, find the modes, and apply Gonze and Lee's formulas.", "caveats": ["In our tests r²SCAN's ε∞ was 7% above measurement in GaAs, but 29% in Cu₂O, whose band edge has d states."]}, "notes": ["Our DFT code calculated the response to a field and the vibrations at Γ by perturbation theory in PBE, for the relaxed crystal, in its magnetic order."], "caution": "Some of these results are doubtful; see the notes after them.", "values": {"electronic_permittivity": 5.46, "static_permittivity": 7.2, "refractive_index": 2.336, "birefringence": 1.03, "lowest_optical_vibration_at_Γ_in_cm⁻¹": 149, "highest_vibration_at_Γ_without_the_longitudinal_shift_in_cm⁻¹": 236, "highest_vibration_at_Γ_with_the_longitudinal_shift_in_cm⁻¹": 242}, "structure": {"cell": {"a": 3.551, "c": 20.013}, "sites": [["Co", "3a", 0, 0, 0], ["Cl", "6c", 0, 0, 0.2672]], "relaxed_in": "PBE", "starting_structure": "a measured one from the Crystallography Open Database"}, "notes_on_the_results": {"notes": ["Electronic permittivity ε∞, with the ions held: 6.91 in the plane of a and b and 2.56 along c, with a mean of 5.46. Well below the gap and above the vibrations, the mean gives a refractive index of 2.336, and the birefringence is 1.030, with the lower index for a field along c. In PBE, whose gaps are usually too narrow, the least direct gap is only 0.41 eV, so the index and the figures that follow from it may be too large. In our tests r²SCAN's ε∞ was 7% above measurement in GaAs, but 29% in Cu₂O, whose band edge has d states.", "Born charges in e, as means over directions: Co +1.78 (principal values +0.89, +2.23 and +2.23), Cl −0.89 (principal values −1.11, −1.11 and −0.44).", "Static permittivity, with the ions free and the cell held: 9.38 in the plane of a and b and 2.87 along c, with a mean of 7.21. Of the 1.76 that the ions add to the mean, 1.65 comes from the vibration at 205 cm⁻¹ (kinetic energy 55% Co and 45% Cl). The polar vibrations' mean frequency, weighted by what each adds and taken over inverse squares, is 207 cm⁻¹.", "Optical vibrations at Γ, without the longitudinal shift, in cm⁻¹: 149 (×2), 205* (×2), 229*, 236. Those marked * are infrared-active. The lowest one's kinetic energy is 100% Cl, and the highest one's 100% Cl. With the field that a long polar wave brings, the highest frequency in any direction is 242 cm⁻¹, and that vibration's kinetic energy is 55% Co and 45% Cl."], "on_the_method": {"caveats": ["In PBE, whose gaps are usually too narrow, the least direct gap is only 0.41 eV, so the index and the figures that follow from it may be too large."]}}, "run_times": {"this_calculation": ["Our DFT code, PBE DFPT Γ-point phonons, permittivity and Born charges with their ground state (6 atoms, 289 k-points, 1,296-point k-mesh for the field's response in a reduced basis, spin-polarised): 16 min on 16 vCPUs (Intel Xeon)."]}}